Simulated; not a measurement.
{"formula": "BaCu2P2S6", "space_group": "P-1", "property": "relaxed structure and formation energy", "method": {"name": "r²SCAN", "program": "dft", "known_error": "On compounds other than oxides and halides in our tests, it missed measured formation enthalpies by 0.06 eV per atom and volumes by 1.6% on average. Its competing phases and elements may have used one too. Put on one zero, their energies agreed within 0.13 meV per atom in nine of ten, but about one magnetic run in fifty ended in another state."}, "notes": ["The hull is built from a list of measured and predicted phases of these elements, in the same method. Most of those were relaxed by a learned potential and then loosely by DFT, which in a few left the potential's cell as it was.", "In our tests the cohesive energies of 22 transition metals missed by 0.4 eV per atom on average, and a compound carries its elements' errors in proportion.", "A label such as S1 counts that element's sites, in the structure's order.", "The formation energy is relative to bcc Ba, fcc Cu, black P (measured enthalpies usually start from red P or else from white P, which lies higher) and orthorhombic S₈.", "Our list of phases has no other structure of this formula, so none was compared.", "r²SCAN puts Cu's and Ag's filled d levels too high, so such a compound's gap is typically 0.6 to 1.1 eV too narrow, and can close."], "values": {"formation_energy_eV_per_atom": -0.746, "energy_above_hull_meV_per_atom": 77, "cohesive_energy_eV_per_atom": 3.87, "band_gap_eV": 2.05, "gap_is_direct": false, "least_direct_gap_eV": 2.13, "density_g_per_cm3": 3.35, "volume_Å3_per_atom": 23.36, "magnetic_order": "none", "dimensions_of_bonding": 3, "is_polar": false, "nearest_neighbours_Å": {"P–S": 2.02, "Cu–S": 2.25, "Ba–S": 3.15}, "neighbours": {"Ba": "8 S at 3.15 to 3.65 Å", "Cu": "4 S at 2.25 to 2.39 Å [CuS₄, with angles of 87 to 126°]", "P": "3 S (1 at 2.02, 1 at 2.04 and 1 at 2.05 Å) and 1 P at 2.29 Å", "S1": "1 P at 2.05 Å, 2 Cu at 2.36 and 2.39 Å and 1 Ba at 3.15 Å", "S2": "1 P at 2.02 Å, 1 Cu at 2.25 Å (P–S–Cu 116°) and 1 Ba at 3.20 Å", "S3": "1 P at 2.04 Å, 1 Cu at 2.30 Å (P–S–Cu 98°) and 2 Ba at 3.33 and 3.65 Å"}, "shortest_distances_of_other_pairs_Å": {"Cu–Cu": 3.45, "Ba–Cu": 3.85, "Ba–P": 3.96}, "lowest_mixture_of_other_formulas": [{"formula": "Cu3PS4", "space_group": "Pmn2_1", "share_of_atoms": 0.485, "formation_energy_eV_per_atom": -0.372, "structure_is_from": "the Materials Project"}, {"formula": "Ba2P2S6", "space_group": "P2_1/c", "share_of_atoms": 0.455, "formation_energy_eV_per_atom": -1.388, "structure_is_from": "the Materials Project"}, {"formula": "PS", "space_group": "P2_1/c", "share_of_atoms": 0.061, "formation_energy_eV_per_atom": -0.194, "structure_is_by_analogy": true}], "energy_above_that_mixture_meV_per_atom": 77}, "structure": {"cell": {"a": 6.139, "b": 6.161, "c": 8.112, "alpha": 70.87, "beta": 80.43, "gamma": 62.43}, "sites": [["Ba", "1a", 0, 0, 0], ["Cu", "2i", 0.2182, 0.0914, 0.3797], ["P", "2i", 0.4997, 0.5032, 0.3581], ["S", "2i", 0.195, 0.8228, 0.6596], ["S", "2i", 0.1921, 0.4873, 0.3172], ["S", "2i", 0.4969, 0.8434, 0.2115]], "relaxed_in": "r²SCAN", "before_relaxation": {"source": "a calculated one from the Alexandria database", "space_group": "P-1", "cell": {"a": 6.218, "b": 6.222, "c": 8.145, "alpha": 70.45, "beta": 80.29, "gamma": 62.36}, "sites": [["Ba", "1a", 0, 0, 0], ["Cu", "2i", 0.2248, 0.087, 0.3806], ["P", "2i", 0.4995, 0.5028, 0.3574], ["S", "2i", 0.1934, 0.8202, 0.6589], ["S", "2i", 0.1952, 0.4842, 0.3174], ["S", "2i", 0.4932, 0.8442, 0.2082]]}}, "notes_on_the_results": {"notes": ["DFT reaches this structure both by itself and after a learned potential has taken the relaxation's first steps. No distortion of lower symmetry was looked for, except any that an order of spins or orbitals brings, so the crystal may be unstable against one.", "Through its 8 S, Ba shares edges with 2 Ba, 2 Cu and 2 P, and corners with 6 Cu and 4 P. Through its 4 S, Cu shares edges with 1 Ba and 1 Cu, and corners with 3 Ba and 4 P. Through its 3 S, P shares an edge with 1 Ba, and corners with 2 Ba and 4 Cu.", "The PS in the mixture lies 30 meV per atom below a measured form, which is in space group C2/c (COD 2106562).", "No moments survive from a start with parallel spins.", "The band gap is indirect, from the zone-boundary point k = (0.5, 0, 0) to a point near k = (0.29, −0.29, 0.13). The least direct gap lies at a point near k = (0.29, −0.3, 0.11). Here k is in the reciprocal axes of the conventional cell."]}, "run_times": {"relaxation_and_ground_state": ["The learned potential PET-MAD, first guess at the structure, which DFT may not use (11 atoms): 12 s on 4 vCPUs (AMD EPYC).", "r²SCAN single point, 2 runs (11 atoms, spin-polarised): 15 s (40 k-points) and 17 s (32 k-points) on 4 vCPUs (AMD EPYC).", "r²SCAN single point (11 atoms, 144 k-points): 9 s on 16 vCPUs (AMD EPYC).", "r²SCAN relaxation (11 atoms, 40 k-points, 8 steps): 14 s on 16 vCPUs (AMD EPYC).", "r²SCAN relaxation (11 atoms, 24 k-points, 5 steps): 16 s on 4 vCPUs (AMD EPYC).", "r²SCAN single point with band energies, 2 runs (11 atoms, 40 k-points): 9 s (bands at 75 k-points) and 14 s (bands at 179 k-points) on 16 vCPUs (AMD EPYC).", "r²SCAN single point with band energies (11 atoms, 40 k-points, bands at 15 k-points): 15 s on 4 vCPUs (AMD EPYC).", "Together these used 17 vCPU-minutes."]}}